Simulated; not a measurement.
{"subject": "Diffusion of one F adatom on monolayer WSe₂", "series": ["Adatoms on monolayer WSe₂, in which the adatom changes", "F adatoms on free-standing monolayers, in which the monolayer changes"], "substrate": "The cell has W₁₆Se₃₂ and one adatom, in 13.20 × 13.20 Å at 60°, and is 18.8 Å high. The sheet is free-standing, with no atom held, and its unstrained r²SCAN+rVV10 lattice constant is 3.299 Å. The clean slab was relaxed in each semilocal method, also from one random shake, which found nothing lower by over 0.02 eV.", "method": {"r²SCAN+rVV10": "Plane-wave PAW in the DFT code, with a cutoff of 570 eV (the middle of a smooth one), 2 × 2 k-points centred on Γ, Gaussian smearing of 0.01 eV extrapolated to zero, and a dipole correction. Spin is collinear, with a free moment. Each site and saddle is converged to 0.03 eV/Å on DFT's own forces, and each saddle's DFT curvature along its path is negative or nearly zero, unless a doubt says otherwise. Forces had an SCF tolerance of 1e-6 eV an atom, which is looser than the default. Each energy had the default, and the program's search for lower electronic states.", "rev-vdW-DF2": "Converged in the same way at its own lattice constant (+0.2%), with a cutoff of 510 eV. Its points began at r²SCAN+rVV10's, and it had no search of its own for other sites or paths.", "PBEsol": "Converged in the same way at its own lattice constant (-0.9%), with a cutoff of 510 eV. Its points began at r²SCAN+rVV10's, and it had no search of its own for other sites or paths.", "HSE06+D3(BJ)": "Single points on r²SCAN+rVV10's structures, at 510 eV, with the search for lower electronic states. D3 has its published weights, under which its coefficients can jump along a path, so the barriers are HSE06's without it. Only each route's highest saddle was repeated.", "search": "The learned potential PET-MAD-S v1.6.0, corrected to this case's 17 r²SCAN+rVV10 points, proposed the structures. From 6 unlike places it found 2 sites and traced 3 paths between sites. Exchange with the surface's atoms isn't covered. Every energy here is DFT's, but which sites a saddle joins, and the stability of each point in other directions, rest on that corrected potential.", "left_out": "The energies have no zero-point or thermal part, and no spin–orbit coupling. The cell is neutral, and the surface has no defects but those named."}, "known_errors": ["Against 87 measured barriers on flat faces, mostly of metals, r²SCAN+rVV10's median error is 26% (0.08 eV), more often too high than too low, which misses our mark of 20%. Between cases that share an adatom or a substrate and differ by over 0.1 eV, it has the right order in 169 of 186 pairs, with a mean error of 47% of the mean difference. The measurements have errors too, and those of different laboratories sometimes differ severalfold. Only 9 of them aren't on metals (Ge(001), Si(001), TiO2(110), graphene), and there the median error is 31% (0.09 eV), or 26% in PBEsol.", "Against 26 measured adsorption energies of metal atoms, nearly all on metals, r²SCAN+rVV10's median error is 26% (0.53 eV; always guessing the measured median gives 15%), and it binds too strongly in 21. That misses our mark of 10%.", "A harder search from other starts, begun on another potential, was made for 10 random cases of this sort. It changed 1 of 8 barriers by over 0.03 eV (+0.03 eV), and 1 more had a value in only one of the searches. Rearranged structures are only met by chance, and it met one over 0.1 eV below the usual search's lowest in none of those cases. In one its lowest site was 0.4 eV (15%) higher.", "In 5 random cases on sheets, a wider cell changed barriers by a mean of 0.01 eV (2% of their mean size) and at most 0.02 eV, and adsorption energies by a mean of 0.03 eV (1% of their mean size) and at most 0.08 eV. In 1 case the larger cell gave no barrier."], "meanings": "An adsorption energy is from the clean slab and the free atom, and is negative where the atom binds. A barrier for hopping is the highest saddle on the lowest route that was found from the adatom's lowest site to a copy of it, less that site's energy. A structure counts as rearranged, and not as a site, if an atom of the slab has left its place, or if the adatom lies over 2 Å below where it would touch the slab from above (by covalent radii).", "doubts": ["Some of these results are doubtful; see the notes after them."], "energies_eV": {"barrier for hopping, in the easiest direction": {"r²SCAN+rVV10": 0.233, "rev-vdW-DF2": 0.081, "PBEsol": 0.092, "HSE06": 0.397}, "adsorption energy": {"r²SCAN+rVV10": -1.522, "rev-vdW-DF2": -1.903, "PBEsol": -2.031, "HSE06+D3(BJ)": -1.264}}, "agreement_between_methods": ["The barrier for hopping spans 0.316 eV among these 4 methods, or 157% of their mean size.", "The adsorption energy spans 0.767 eV among these 4 methods, or 46% of their mean size.", "They agree on the sign of each energy that more than one of them gives."], "rates_per_second": {"about": "At 25, 100, 250 and 400 °C, for crossing one copy of that saddle from the site that its barrier counts from, by transition-state theory with no tunnelling or recrossing. Every method takes r²SCAN+rVV10's prefactors, which treat the adatom alone, on a held slab, as a quantum harmonic oscillator. The prefactors haven't been checked against measurements, and an error of 0.1 eV in a barrier changes a rate 49-fold at 25 °C and 5.6-fold at 400 °C.", "hopping, in the easiest direction": {"prefactor": "5.0e12, 4.9e12, 4.8e12, 4.8e12 (from vibrations of 2.7, 3.2 and 8.7 THz at the site, and 2.5 and 6.3 THz across the saddle)", "note": "The barrier is under 3 kT from 100 °C in rev-vdW-DF2 and PBEsol. The motion is then no longer by separate hops, and the rate is only a scale.", "r²SCAN+rVV10": "5.7e8, 3.5e9, 2.7e10, 8.6e10", "rev-vdW-DF2": "2.1e11, 3.9e11, 8.0e11, 1.2e12", "PBEsol": "1.4e11, 2.8e11, 6.3e11, 9.8e11", "HSE06": "9.7e5, 2.1e7, 7.2e8, 5.1e9", "fastest_over_slowest": "2.2e5, 1.9e4, 1.1e3, 2.3e2"}}, "routes_in_r²SCAN+rVV10": {"barrier for hopping, in the easiest direction": "Routes of this height span the whole plane. On the corrected potential one of them has 2 moves, of 1.5 and 1.8 Å, and advances by (-3.3, 0.0) Å."}, "sites_and_saddles_in_r²SCAN+rVV10": {"lowest site": {"place": "0.9 Å from a hexagon's centre", "nearest_neighbours_A": "1 Se at 2.02", "height_over_the_clean_slab's_outermost_atom_A": 1.74, "most_displaced_atom_of_the_slab": "Se, by 0.04 Å", "adatom's_Bader_charge_e": -0.59, "adatom's_Hirshfeld_moment_muB": 0.28, "cell's_moment_muB": 1.0, "highest_filled_and_lowest_empty_level_at_the_sampled_k_points_from_the_vacuum_eV": {"r²SCAN+rVV10": [-5.82, -5.25], "HSE06+D3(BJ)": [-6.0, -4.99]}, "atoms_around_the_adatom_A": "F 0.00 0.00 0.00; Se 0.00 1.00 -1.75; Se -1.65 -1.84 -1.74; Se 1.66 -1.84 -1.74; W -1.64 0.08 -3.39; W 1.65 0.08 -3.39; Se -3.30 1.04 -1.73; Se 3.30 1.04 -1.73"}, "saddle of the hop": {"energy_over_the_lowest_site_eV": 0.233, "place": "a hexagon's centre", "nearest_neighbours_A": "1 Se at 2.49, 1 Se at 2.52, 1 Se at 2.53", "height_over_the_clean_slab's_outermost_atom_A": 1.66, "most_displaced_atom_of_the_slab": "W, by 0.02 Å", "adatom's_Bader_charge_e": -0.7, "adatom's_Hirshfeld_moment_muB": 0.06, "cell's_moment_muB": 0.5, "highest_filled_and_lowest_empty_level_at_the_sampled_k_points_from_the_vacuum_eV": {"HSE06+D3(BJ)": [-6.24, -6.13]}, "adatom's_rough_share_of_the_motion_along_the_path": 0.94, "atoms_around_the_adatom_A": "F 0.00 0.00 0.00; Se -0.01 1.87 -1.65; Se 1.63 -0.97 -1.65; Se -1.65 -0.97 -1.65; W 1.64 0.93 -3.32; W -1.66 0.93 -3.32; W -0.01 -1.93 -3.32; Se 3.29 1.88 -1.65; Se -3.30 1.88 -1.65; Se -0.01 -3.83 -1.65"}}, "clean_surface": {"band_edges_on_a_Γ_centred_3x3_mesh_from_the_vacuum_eV": {"r²SCAN+rVV10": [-5.35, -3.64], "HSE06+D3(BJ)": [-5.48, -3.44]}, "the_same_at_the_k_points_of_the_adatom's_runs,_which_can_miss_the_edges": {"r²SCAN+rVV10": [-5.51, -3.41], "HSE06+D3(BJ)": [-5.66, -3.18]}}, "free_atom": {"moment_muB": {"r²SCAN+rVV10": 1.0, "rev-vdW-DF2": 1.0, "PBEsol": 1.0, "HSE06+D3(BJ)": 1.0}}, "notes_on_the_results": {"doubts": ["In r²SCAN+rVV10 the saddle of the hop has partly filled or nearly touching levels, so the energy and moment there may depend on the cell and the k-mesh, and no polaron was sought."]}, "run_times": ["r²SCAN+rVV10 scan of a sheet's lattice constant in the DFT code (3 atoms): 15 s on 8 vCPUs (AMD EPYC).", "r²SCAN+rVV10 relaxation of a clean slab (48 atoms): 190 s on 16 vCPUs (AMD EPYC).", "search for sites and paths on the learned potential PET-MAD-S v1.6.0 (49 atoms): 60 s on 8 vCPUs (Intel Xeon).", "r²SCAN+rVV10 single points that steer the search in the DFT code, 4 runs (49 atoms): 68 to 234 s each on 16 vCPUs (Intel Xeon, Intel Xeon 6975P-C).", "search for sites and paths on the learned potential PET-MAD-S v1.6.0, corrected to the DFT points so far, 2 runs (49 atoms): 95 to 119 s each on 8 vCPUs (AMD EPYC, Intel Xeon).", "r²SCAN+rVV10 points that settle a minimum, and its search for lower states, in the DFT code (49 atoms): 852 s on 16 vCPUs (AMD EPYC 9755).", "r²SCAN+rVV10 points that settle a saddle, and its search for lower states, in the DFT code (49 atoms): 1,003 s on 16 vCPUs (AMD EPYC 9755).", "r²SCAN+rVV10 single point of a clean slab, with the search for lower states, in the DFT code (48 atoms): 533 s on 16 vCPUs (Intel Xeon 6975P-C).", "r²SCAN+rVV10 states of a free atom in the DFT code (1 atoms): 36 s on 8 vCPUs (AMD EPYC).", "r²SCAN+rVV10 single point of a clean slab, for its band edges, in the DFT code (48 atoms): 8 s on one H200.", "r²SCAN+rVV10 single points for the adatom's vibrations in the DFT code, 2 runs (49 atoms): 440 to 881 s each on 16 vCPUs (Intel Xeon).", "rev-vdW-DF2 scan of a sheet's lattice constant in the DFT code (3 atoms): 22 s on 8 vCPUs (AMD EPYC).", "rev-vdW-DF2 relaxation of a clean slab, 2 runs (48 atoms): 28 to 226 s each on 16 vCPUs (Intel Xeon).", "rev-vdW-DF2 single point of a clean slab, with the search for lower states, in the DFT code (48 atoms): 130 s on 16 vCPUs (AMD EPYC 9755).", "rev-vdW-DF2 states of a free atom in the DFT code (1 atoms): 24 s on 8 vCPUs (AMD EPYC).", "rev-vdW-DF2 points that settle a minimum, and its search for lower states, in the DFT code (49 atoms): 370 s on 16 vCPUs (AMD EPYC).", "rev-vdW-DF2 points that settle a saddle, and its search for lower states, in the DFT code (49 atoms): 457 s on 16 vCPUs (AMD EPYC 9755).", "PBEsol scan of a sheet's lattice constant in the DFT code (3 atoms): 18 s on 8 vCPUs (AMD EPYC).", "PBEsol relaxation of a clean slab, 2 runs (48 atoms): 20 to 72 s each on 16 vCPUs (AMD EPYC, Intel Xeon).", "PBEsol single point of a clean slab, with the search for lower states, in the DFT code (48 atoms): 163 s on 16 vCPUs (Intel Xeon).", "PBEsol states of a free atom in the DFT code (1 atoms): 11 s on 8 vCPUs (AMD EPYC).", "PBEsol points that settle a minimum, and its search for lower states, in the DFT code (49 atoms): 516 s on 16 vCPUs (Intel Xeon).", "PBEsol points that settle a saddle, and its search for lower states, in the DFT code (49 atoms): 463 s on 16 vCPUs (AMD EPYC 9755).", "HSE06+D3(BJ) single point of a clean slab, with the search for lower states, in the DFT code (48 atoms): 43 s on one H100.", "HSE06+D3(BJ) states of a free atom in the DFT code (1 atoms): 23 s on 8 vCPUs (AMD EPYC).", "HSE06+D3(BJ) single point of a clean slab, for its band edges, in the DFT code (48 atoms): 103 s on 32 vCPUs (AMD EPYC 9755).", "HSE06+D3(BJ) single points, with the search for lower states, in the DFT code (49 atoms): 111 s on one H100."]}